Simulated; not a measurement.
{"material": "amorphous SiO₂/largely crystalline HfO₂ with an oxide layer of Sc, at 3.6×10¹⁴ cations/cm²", "family": "thinner and thicker dipole layers between amorphous silica and largely crystalline hafnia", "design": {"dopant": "Sc", "codopant": null, "share": 50, "cations": 4}, "added_cations_1e14_per_cm2": {"Sc": 3.63}, "method": "Learned potentials made this structure. NEP89 quenched the two films, and PET-MAD relaxed them, and then, with every mass set to 25 u, melted the middle of the stack at 5000 K, held it at 3200 K for 4.5 ps, cooled it to 1400 K in 9 ps and then to 100 K, and relaxed it. r²SCAN at 500 eV (PAW, Γ point, dipole correction) then relaxed it for up to 12 steps, towards 0.12 eV/Å. Atoms tagged 0 stayed where the potentials put them, and those tagged 2 moved as one body. The undoped stacks' and crystalline oxides' values were calculated beforehand in the DFT code, with the same PAW files. A threshold shift is the vacuum step of a blank, which is the same stack with a layer of HfO₂, less this stack's. The blank's layer has as many cations as this one. What HSE06 adds to the blank is taken from a blank with eight. No cell was tested for whether bonds still join the silica to the hafnia.", "check_against_measurements": "At this dose the method failed its check. With La, Al and Y, mean shifts from the blank were 0.165 V off, where predicting no shift gives 0.166, though the three came out in the measured order. From the stack with no layer, which wasn't the check's zero, they were 0.05 V off. The measured values were interpolated or scaled from other doses, and the other elements and quantities are unchecked at this one. Measured with Sc alone, in other stacks: −0.05 V for a whole film of its oxide, with fixed charge taken out (Adachi et al., ECS Transactions 11(4), 157, 2007).", "limits": "There is no silicon channel, gate metal or fixed charge, and the layer was put at the interface by hand. The potentials have no explicit long-range electrostatics. PET-MAD's energies favour large dipoles more than r²SCAN's do, so it probably exaggerates differences between layers. The slab's free faces can set its gap. The melt's height is fixed by an assumed volume for each oxide, which the added thickness mostly repeats.", "note": "This is one small glass. Its step scatters from glass to glass by 0.6 to 1.2 V, depending on the layer, so only the mean of many is a prediction. A state's shares are as the DFT code divides it among the atoms, and another division would give other shares.", "zero_of_the_shifts": "The blank only adds HfO₂ to HfO₂, which should shift nothing, yet its vacuum step lies 0.21 ± 0.05 V from that of the stack with no layer, for an unknown cause. So the zero of these shifts is unsure by about that much, and those from the blank were mostly more negative than the measured ones. This layer's mean shift is negative from the blank and positive from the stack with no layer, so the calculation doesn't show which way it moves a threshold.", "threshold_shift_of_all_cells_V": {"mean": -0.007, "standard_error": 0.067, "cells": 128, "mean_from_the_stack_with_no_layer": 0.206}, "r2SCAN": {"vacuum_step_hafnia_less_silica_eV": -1.76, "slab_gap_eV": 4.189, "highest_filled_state_shares": {"O": 0.93, "Si": 0.01, "Hf": 0.04, "Sc": 0.02}, "lowest_empty_state_shares": {"O": 0.26, "Si": 0.01, "Hf": 0.23, "Sc": 0.5}, "threshold_shift_V": 0.999, "largest_force_left_eV_per_angstrom": 0.116, "dopants": {"Sc": {"effective_coordination_number": 4.72, "oxygen_bond_angstrom": 2.065, "share_of_its_oxygens_on_Si": 0.32, "share_of_its_oxygens_on_Hf": 0.79}}, "Si_O_Si_bridges": 42, "oxygens_on_one_Si": 12, "O_O_bonds": 0}, "structure_from_the_learned_potentials": {"cell_angstrom": [10.5, 10.5, 27.0], "elements": "O Si O O O Si Si Si Si O O Si O O Si O O Si O O O Si O O O O O Si Si Si O O O O O Si O Si O Si O O O Si Si O O O Si Si O O Si O Si O O O O O O Si O O Si O O O O O O Si Hf O O Hf O Hf O Hf O O Hf O Hf O O O O O Hf Hf Hf O O Hf O O O Hf O Hf O Hf O O O O Hf Hf Hf Hf O Hf O O O Hf O O O O O Hf O Hf O O O O Hf O O O O Hf O O O O O Hf O O Sc O Sc Sc O O O O O Sc", "tags": "0001011010000111101011011110001101000101110000011001111010000110010101112222112111222211111122212211222211112211122221122121221111122111212222111111111111", "positions_angstrom": [[9.705, 2.914, 5.143], [5.353, 4.503, 6.554], [2.316, 9.972, 5.668], [5.686, 3.694, 10.527], [0.91, 6.389, 7.483], [8.701, 3.167, 13.707], [4.846, 10.086, 11.508], [0.956, 6.766, 5.884], [10.359, 6.738, 11.544], [6.154, 0.969, 7.749], [7.594, 1.298, 5.581], [10.492, 2.656, 8.293], [0.578, 3.699, 7.198], [7.833, 8.602, 10.29], [4.41, 2.585, 10.793], [1.933, 7.44, 9.812], [1.889, 10.052, 10.177], [9.18, 1.547, 5.919], [5.283, 10.052, 9.919], [6.654, 5.392, 6.174], [4.996, 3.784, 13.332], [2.127, 8.621, 10.912], [1.204, 1.643, 8.671], [5.984, 6.93, 17.409], [5.985, 6.851, 13.439], [7.391, 2.487, 14.269], [8.663, 3.27, 12.071], [7.882, 5.614, 7.18], [3.874, 9.891, 6.204], [2.011, 6.292, 8.669], [9.096, 6.869, 12.514], [6.805, 6.156, 10.042], [5.508, 2.968, 6.037], [0.833, 5.32, 11.703], [10.183, 0.298, 5.57], [0.75, 9.684, 6.133], [4.953, 0.424, 5.501], [8.082, 7.126, 9.506], [9.308, 1.839, 7.518], [2.332, 4.872, 11.043], [9.899, 10.096, 9.704], [3.018, 3.378, 11.263], [0.666, 5.363, 5.061], [6.073, 1.426, 6.183], [3.725, 6.947, 6.366], [9.153, 5.271, 6.335], [5.13, 4.514, 8.175], [2.074, 4.888, 9.429], [9.278, 2.188, 11.02], [10.303, 4.247, 5.876], [4.221, 5.457, 5.909], [9.813, 3.046, 9.726], [0.833, 0.078, 9.094], [8.098, 1.059, 10.654], [6.295, 4.681, 9.353], [3.804, 10.355, 7.768], [4.62, 1.251, 11.769], [2.442, 7.147, 5.43], [4.506, 8.368, 6.129], [0.769, 9.697, 7.766], [0.193, 8.203, 5.667], [8.688, 10.029, 10.747], [8.94, 9.665, 12.331], [7.91, 7.113, 7.83], [4.909, 0.551, 8.718], [9.596, 6.703, 10.023], [7.689, 4.542, 8.401], [4.246, 1.907, 9.326], [3.37, 6.848, 7.963], [3.532, 9.029, 11.666], [4.711, 0.747, 14.856], [9.84, 0.152, 16.865], [0.79, 6.751, 21.5], [0.782, 2.749, 19.932], [0.79, 5.274, 20.117], [4.288, 1.497, 21.513], [9.383, 9.517, 17.971], [5.943, 7.428, 15.379], [2.54, 5.6, 21.933], [0.636, 2.678, 17.752], [9.208, 1.594, 17.35], [1.203, 3.381, 15.975], [6.038, 4.16, 20.407], [6.04, 0.349, 21.939], [0.786, 1.494, 21.512], [7.786, 0.028, 20.118], [5.981, 9.324, 18.333], [2.547, 9.034, 18.281], [2.785, 6.433, 17.781], [9.398, 4.553, 14.264], [4.296, 5.554, 13.392], [5.473, 2.501, 14.772], [7.789, 6.75, 21.503], [4.285, 7.998, 19.925], [0.788, 0.029, 20.111], [2.661, 5.018, 16.248], [2.537, 2.791, 21.887], [7.783, 2.75, 19.927], [7.896, 6.991, 15.712], [10.388, 0.276, 13.558], [6.041, 8.04, 21.88], [7.788, 1.499, 21.511], [4.289, 0.025, 20.124], [2.538, 4.158, 20.411], [7.742, 4.293, 16.349], [1.687, 0.139, 14.296], [9.524, 10.307, 15.333], [6.192, 1.864, 16.841], [6.038, 9.412, 20.408], [9.537, 9.415, 20.397], [4.368, 2.65, 17.833], [2.476, 10.127, 16.083], [9.637, 3.94, 18.24], [4.289, 6.745, 21.508], [2.532, 8.043, 21.878], [9.531, 2.794, 21.889], [7.784, 8.0, 19.918], [0.921, 7.482, 17.68], [2.52, 3.687, 18.168], [9.539, 5.605, 21.931], [4.288, 5.274, 20.118], [3.409, 5.907, 11.638], [9.539, 8.045, 21.868], [4.216, 7.827, 17.926], [4.285, 2.746, 19.928], [2.537, 9.411, 20.403], [1.16, 8.649, 16.16], [3.684, 0.862, 17.334], [4.181, 3.543, 16.052], [6.91, 9.162, 15.947], [7.756, 8.085, 17.598], [9.54, 0.35, 21.929], [6.038, 5.599, 21.931], [9.426, 6.918, 17.812], [0.916, 0.685, 17.105], [7.702, 3.018, 17.721], [2.534, 0.348, 21.932], [4.235, 6.213, 15.37], [7.788, 5.277, 20.116], [0.79, 7.999, 19.914], [6.035, 2.791, 21.882], [9.536, 4.162, 20.412], [5.957, 3.859, 18.395], [4.23, 8.82, 16.123], [0.786, 3.866, 14.104], [0.874, 8.068, 11.868], [5.541, 10.449, 16.558], [7.451, 8.051, 12.503], [10.004, 2.197, 14.083], [0.8, 5.903, 16.313], [6.037, 9.466, 12.372], [10.459, 1.339, 11.742], [2.448, 4.902, 14.148], [9.192, 5.577, 16.176]]}, "structure_after_r2SCAN": {"cell_angstrom": [10.5, 10.5, 27.0], "elements": "O Si O O O Si Si Si Si O O Si O O Si O O Si O O O Si O O O O O Si Si Si O O O O O Si O Si O Si O O O Si Si O O O Si Si O O Si O Si O O O O O O Si O O Si O O O O O O Si Hf O O Hf O Hf O Hf O O Hf O Hf O O O O O Hf Hf Hf O O Hf O O O Hf O Hf O Hf O O O O Hf Hf Hf Hf O Hf O O O Hf O O O O O Hf O Hf O O O O Hf O O O O Hf O O O O O Hf O O Sc O Sc Sc O O O O O Sc", "tags": "0001011010000111101011011110001101000101110000011001111010000110010101112222112111222211111122212211222211112211122221122121221111122111212222111111111111", "positions_angstrom": [[9.705, 2.914, 5.143], [5.353, 4.503, 6.554], [2.316, 9.972, 5.668], [5.677, 3.688, 10.509], [0.91, 6.389, 7.483], [8.652, 3.411, 13.561], [4.825, 10.136, 11.51], [0.956, 6.766, 5.884], [10.339, 6.779, 11.506], [6.154, 0.969, 7.749], [7.594, 1.298, 5.581], [10.492, 2.656, 8.293], [0.578, 3.699, 7.198], [7.825, 8.638, 10.298], [4.386, 2.6, 10.748], [1.892, 7.468, 9.771], [1.883, 10.06, 10.182], [9.18, 1.547, 5.919], [5.284, 10.061, 9.928], [6.654, 5.392, 6.174], [5.004, 4.258, 13.334], [2.126, 8.622, 10.896], [1.204, 1.643, 8.671], [5.698, 7.429, 17.207], [5.836, 7.117, 13.353], [7.397, 2.708, 14.178], [8.578, 3.427, 11.929], [7.882, 5.614, 7.18], [3.874, 9.891, 6.204], [2.011, 6.292, 8.669], [9.084, 6.952, 12.486], [6.784, 6.169, 10.02], [5.508, 2.968, 6.037], [0.782, 5.319, 11.698], [10.183, 0.298, 5.57], [0.75, 9.684, 6.133], [4.953, 0.424, 5.501], [8.052, 7.155, 9.506], [9.308, 1.839, 7.518], [2.292, 4.872, 11.002], [9.887, 10.135, 9.702], [3.012, 3.413, 11.243], [0.666, 5.363, 5.061], [6.073, 1.426, 6.183], [3.725, 6.947, 6.366], [9.153, 5.271, 6.335], [5.13, 4.514, 8.175], [2.007, 4.877, 9.403], [9.198, 2.284, 10.944], [10.303, 4.247, 5.876], [4.221, 5.457, 5.909], [9.796, 3.118, 9.677], [0.83, 0.082, 9.091], [8.049, 1.12, 10.585], [6.293, 4.687, 9.348], [3.804, 10.355, 7.768], [4.548, 1.277, 11.722], [2.442, 7.147, 5.43], [4.506, 8.368, 6.129], [0.769, 9.697, 7.766], [0.193, 8.203, 5.667], [8.659, 10.094, 10.717], [8.912, 9.776, 12.315], [7.91, 7.113, 7.83], [4.909, 0.551, 8.718], [9.572, 6.726, 10.008], [7.689, 4.542, 8.401], [4.228, 1.918, 9.284], [3.37, 6.848, 7.963], [3.532, 9.029, 11.668], [4.85, 1.478, 14.697], [9.489, 0.675, 16.801], [0.45, 7.264, 21.374], [0.442, 3.262, 19.806], [0.45, 5.787, 19.99], [3.948, 2.01, 21.387], [8.987, 10.061, 17.903], [5.628, 7.95, 15.186], [2.2, 6.113, 21.806], [0.329, 3.205, 17.613], [8.881, 2.137, 17.239], [1.031, 3.8, 15.862], [5.698, 4.673, 20.28], [5.7, 0.862, 21.813], [0.447, 2.007, 21.386], [7.446, 0.54, 19.992], [5.627, 9.787, 18.21], [2.254, 9.533, 18.152], [2.522, 6.929, 17.638], [9.226, 4.829, 14.165], [4.146, 5.937, 13.294], [5.61, 3.203, 14.868], [7.449, 7.263, 21.377], [3.945, 8.51, 19.799], [0.448, 0.542, 19.985], [2.434, 5.496, 16.133], [2.197, 3.304, 21.761], [7.444, 3.263, 19.801], [7.612, 7.464, 15.425], [10.241, 0.545, 13.53], [5.701, 8.553, 21.754], [7.448, 2.011, 21.385], [3.949, 0.538, 19.998], [2.198, 4.671, 20.285], [7.28, 4.664, 16.069], [1.514, 0.398, 14.273], [9.239, 10.789, 15.272], [5.94, 2.301, 16.961], [5.698, 9.925, 20.282], [9.197, 9.928, 20.271], [4.065, 3.125, 17.73], [2.1, 10.506, 16.144], [9.299, 4.489, 18.064], [3.949, 7.258, 21.382], [2.192, 8.556, 21.752], [9.191, 3.307, 21.763], [7.444, 8.513, 19.792], [0.575, 7.825, 17.584], [2.203, 4.183, 18.081], [9.199, 6.118, 21.804], [3.948, 5.787, 19.991], [3.334, 5.991, 11.487], [9.199, 8.558, 21.742], [3.956, 8.348, 17.795], [3.945, 3.259, 19.801], [2.197, 9.924, 20.277], [0.715, 9.06, 16.152], [3.373, 1.372, 17.1], [4.001, 4.123, 16.035], [6.637, 9.643, 15.846], [7.427, 8.594, 17.446], [9.2, 0.863, 21.802], [5.699, 6.111, 21.805], [9.055, 7.366, 17.619], [0.567, 1.182, 17.067], [7.39, 3.566, 17.65], [2.194, 0.861, 21.805], [3.952, 6.757, 15.218], [7.448, 5.79, 19.989], [0.451, 8.512, 19.788], [5.695, 3.304, 21.756], [9.196, 4.675, 20.286], [5.639, 4.415, 18.281], [3.919, 9.354, 15.978], [0.659, 4.256, 13.965], [0.887, 8.054, 11.853], [5.247, 10.988, 16.334], [7.487, 8.166, 12.595], [10.01, 2.527, 13.926], [0.48, 6.282, 16.212], [6.015, 9.581, 12.426], [10.369, 1.455, 11.687], [2.304, 5.295, 14.056], [8.828, 5.991, 15.962]]}, "run_times": ["melt and quench of 2 cells with the learned potential PET-MAD, 64 runs (154 atoms): 1,883 to 4,346 s each on 4 vCPUs (AMD EPYC, Intel Xeon).", "r²SCAN relaxation, 128 runs (154 atoms): 101 to 874 s each on 16 vCPUs (AMD EPYC, Intel Xeon).", "HSE06 single point, 4 runs (154 atoms): 328 to 434 s each on 16 vCPUs (AMD EPYC)."]}